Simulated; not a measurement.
{"formula": "NaZnScCl6", "space_group": "P-31c", "property": "band gap", "method": {"name": "HSE06, without phonons or spin–orbit coupling, but for the values that name the coupling", "program": "dft"}, "structure": {"cell": {"a": 6.33, "c": 12.062}, "sites": [["Na", "2b", 0, 0, 0], ["Zn", "2c", "1/3", "2/3", 0.25], ["Sc", "2d", "2/3", "1/3", 0.25], ["Cl", "12i", 0.0039, 0.3609, 0.1335]], "relaxed_in": "r²SCAN+rVV10", "starting_structure": "a calculated one from the Alexandria database"}, "values": {"band_gap_eV": 5.33, "gap_type": "direct", "valence_top_at": "Γ", "conduction_bottom_at": "Γ", "least_direct_gap_eV": 5.33, "band_gap_with_spin_orbit_eV": 5.31}, "ground_state": {"method": "r²SCAN+rVV10", "program": "dft", "energy_above_hull_meV_per_atom": 9, "band_gap_eV": 4.19, "magnetic_order": "none"}, "notes_on_the_results": {"notes": ["The gap with spin–orbit coupling is HSE06's, less the 0.02 eV that the coupling takes from the gap in r²SCAN on this structure."], "on_the_method": {"known_error": "In our tests on ten ionic halides to which it gave 4 to 6 eV, HSE06 was 1.1 to 2.6 eV narrower than the measured band gap."}}, "run_times": {"this_property": ["HSE06 single point with band energies (18 atoms, 18 k-points, bands at 7 k-points): 33 s on 16 vCPUs (Intel Xeon).", "r²SCAN single point, 2 runs (18 atoms): 8 s (32 k-points) and 13 s (108 k-points) on 4 vCPUs (Intel Xeon).", "r²SCAN single point with band energies, 2 runs (18 atoms, 32 k-points): 7 s (bands at 27 k-points) and 9 s (bands at 39 k-points) on 16 vCPUs (Intel Xeon).", "r²SCAN+SOC single point with band energies (18 atoms, 32 k-points, with a search for the band edges over many further k-points): 22 s on 16 vCPUs (Intel Xeon).", "Together these used 20 vCPU-minutes.", "Of these, the runs added for a study of the band edges with spin–orbit coupling (methods run: r²SCAN, r²SCAN+SOC) used 12 vCPU-minutes.", "A calculation may also rest on runs that weren't added for it."]}}